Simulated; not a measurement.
{"formula": "GeSe2", "space_group": "Fdd2", "property": "point defect", "of": {"defect": "Sb on Ge's site", "site": ["Ge", "16b", 0.1235, 0.1383, -0.0163]}, "method": {"name": "HSE06 supercell at one k-point, with the atoms held where r²SCAN+rVV10 left them after a search in PBEsol, and corrected for its size", "program": "VASP 6.6.1, with our DFT code for the band gap and the permittivities, and pydefect 0.10.1 for the correction", "known_error": "Twenty donors' levels were 0.13 eV from measured ones on average, but the eight deeper than 0.1 eV were 0.3 off and the worst 1.2."}, "notes": ["Charges from +1 to −1 were calculated, in a supercell of 54 atoms whose images lie 12.4 Å apart. There, at one mean-value k-point, away from Γ, VASP relaxed eleven defect structures with PBEsol, and then, with r²SCAN+rVV10, the best at each charge that the defect held. A relaxation stops, often at its first step in the second functional, once it is predicted to gain under 4 meV more in the first or 8 meV in the second, and that gain is counted. One that runs out of steps may have up to 50 meV left. The size correction (after Kumagai and Oba) uses a static permittivity of 6.5 to 9.6 by axis. Of two sites it is on the one that is lowest at a charge of +1, by 0.02 eV in PBEsol. Its other charges were started only there, and on another site its levels may differ.", "Only the nearest neighbours are listed, so longer bonds may be left out.", "The remaining notes are on the crystal's structure and ground state.", "The gap in r²SCAN+rVV10 is typically 20 to 30% too narrow, by our tests."], "caution": "Some of these results are doubtful; see the notes after them.", "structure": {"cell": {"a": 12.382, "b": 23.671, "c": 7.163}, "sites": [["Ge", "8a", 0, 0, 0], ["Ge", "16b", 0.1235, 0.1383, -0.0163], ["Se", "16b", 0.0484, 0.0746, 0.2051], ["Se", "16b", 0.0579, 0.1288, 0.6748], ["Se", "16b", 0.0866, 0.2306, 0.0891]], "relaxed_in": "r²SCAN+rVV10", "starting_structure": "a calculated one from the Materials Project"}, "values": {"host_band_gap_eV": 2.48, "stable_charges": [1, 0, -1], "transition_levels": [{"charges": "+1/0", "above_valence_band_eV": 1.34, "below_conduction_band_eV": 1.14}, {"charges": "0/-1", "above_valence_band_eV": 1.59, "below_conduction_band_eV": 0.89}]}, "ground_state": {"method": "r²SCAN+rVV10", "program": "our DFT code", "energy_above_hull_meV_per_atom": 11, "magnetic_order": "none"}, "notes_on_the_results": {"notes": ["VASP then ran HSE06 on three of the defect's structures and on the perfect cell, with the atoms held. Those are the states that were stable in r²SCAN or might become so, and the hybrid hasn't tested any other charge. The valence-band top is the perfect cell's highest level, moved by r²SCAN's step from its k-point to the true top, and the gap of 2.5 eV is HSE06's by our DFT code.", "As the Fermi level rises through the gap, the defect's charge goes from +1 to 0, then −1. (+1/0) lies 1.34 eV above the valence-band top and 1.14 eV below the conduction-band bottom. (0/−1) lies 1.59 eV above the valence-band top and 0.89 eV below the conduction-band bottom.", "Counting from the valence-band top, the study from r²SCAN+rVV10's energies, in the same gap, has (+1/0) at 1.21 eV; (0/−1) at 1.46 eV.", "At a charge of +1, it has 4 Se at 2.54 to 2.67 Å, where Ge had 4 Se at 2.36 Å, and one Se atom has moved 1.2 Å off its site. At a charge of 0, with one unpaired electron and 63% of the atoms' spin on two Se, it has 4 Se at 2.58 to 2.75 Å, where Ge had 4 Se at 2.36 Å, and lies 0.4 Å off the site, and one Se atom has moved 1.0 Å off its site. At a charge of −1, it has 4 Se at 2.61 to 3.12 Å, where Ge had 4 Se at 2.36 Å, and lies 0.6 Å off the site, and 2 Se atoms have moved 1.0 to 1.1 Å off their sites.", "HSE06 often makes so wide a gap too narrow, by a few tenths of an eV or, in the widest, by over 2 eV, so levels may lie further from one edge or both than is given, and one just inside the true gap may be missed.", "The remaining notes are on the crystal's structure and ground state.", "The crystal lies 11 meV per atom above another structure of this formula, one from the Materials Project in space group I-42d."]}, "run_times": {"this_property": ["Our DFT code, r²SCAN single point, 2 runs (18 atoms): 23 s (21 k-points) and 60 s (81 k-points) on 4 vCPUs (Intel Xeon 6975P-C).", "Our DFT code, r²SCAN single point with band energies, 5 runs (18 atoms): from 23 s (21 k-points, bands at 10 k-points) to 1.7 min (63 k-points, bands at 4 k-points) on 4 vCPUs, summing to 4.9 min.", "Our DFT code, HSE06 single point with band energies (18 atoms, 21 k-points, bands at 3 k-points): 3.7 min on 16 vCPUs (AMD EPYC).", "Our DFT code, r²SCAN DFPT Γ-point phonons, permittivity and Born charges with their ground state (18 atoms, 32 k-points, further k-points of its own for the field's response): 9.2 min on 4 vCPUs (AMD EPYC).", "pydefect, finite-size charge corrections, 12 runs: 1 to 3 s each on 4 vCPUs, summing to 25 s.", "Its runs, timed or not, include those on the perfect crystal, and the semilocal search for the defect's structures."]}}